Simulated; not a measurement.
{"formula": "BaTlInAs2", "space_group": "C2/m", "property": "relaxed structure and formation energy", "method": {"name": "r²SCAN+rVV10", "program": "dft"}, "notes": ["The values with spin–orbit coupling rest on a further run, with no atom moved. All the others leave it out.", "The hull is built from a list of measured and predicted phases of these elements, in the same method. Most of those were relaxed by a learned potential and then loosely by DFT, which in a few left the potential's cell as it was.", "Without spin–orbit coupling, which lowers free atoms of Tl, Pb, Bi and Po, the cohesive energy is too high.", "A label such as As1 counts that element's sites, in the structure's order.", "The formation energy is relative to bcc Ba, hcp Tl, fcc In and grey As.", "Our list of phases has no other structure of this formula, so none was compared."], "caution": "Some of these results are doubtful; see the notes after them.", "values": {"formation_energy_eV_per_atom": -0.674, "energy_above_hull_meV_per_atom": 35, "cohesive_energy_eV_per_atom": 3.34, "band_gap_eV": 0.11, "gap_is_direct": false, "least_direct_gap_eV": 0.72, "density_g_per_cm3": 6.66, "volume_Å3_per_atom": 30.23, "magnetic_order": "none", "formation_energy_with_spin_orbit_eV_per_atom": -0.668, "band_gap_with_spin_orbit_eV": 0.1, "least_direct_gap_with_spin_orbit_eV": 0.67, "dimensions_of_bonding": 3, "is_polar": false, "nearest_neighbours_Å": {"In–As": 2.69, "Tl–As": 2.95, "Ba–As": 3.31}, "neighbours": {"Ba": "6 As (5 at 3.31 to 3.35 and 1 at 3.89 Å), 2 Tl at 3.65 Å and 3 In (2 at 3.90 and 1 at 4.00 Å)", "Tl": "3 As (1 at 2.95 and 2 at 2.98 Å), 2 In at 3.56 Å, 2 Ba at 3.65 Å and 1 Tl at 3.69 Å", "In": "4 As (2 at 2.69, 1 at 2.71 and 1 at 2.75 Å), 1 In at 3.23 Å and 2 Tl at 3.56 Å [InAs₄ tetrahedron]", "As1": "2 In at 2.71 and 2.75 Å, 2 Tl at 2.98 Å and 3 Ba (2 at 3.31 and 1 at 3.89 Å)", "As2": "2 In at 2.69 Å, 1 Tl at 2.95 Å and 3 Ba (1 at 3.32 and 2 at 3.35 Å)"}, "lowest_mixture_of_other_formulas": [{"formula": "Ba3In2As4", "space_group": "C2/c", "share_of_atoms": 0.514, "formation_energy_eV_per_atom": -1.081, "structure_is_by_analogy": true}, {"formula": "Tl", "share_of_atoms": 0.2}, {"formula": "InAs", "space_group": "F-43m", "share_of_atoms": 0.171, "formation_energy_eV_per_atom": -0.36, "structure_is_from": "the Materials Project"}, {"formula": "BaAs3", "space_group": "C2/m", "share_of_atoms": 0.114, "formation_energy_eV_per_atom": -0.795, "structure_is_from": "the Materials Project"}], "energy_above_that_mixture_meV_per_atom": 35}, "structure": {"cell": {"a": 16.634, "b": 4.464, "c": 9.57, "beta": 121.69}, "sites": [["Ba", "4i", 0.227, 0, 0.2265], ["Tl", "4i", 0.4337, 0, 0.1058], ["In", "4i", 0.0729, 0, 0.4364], ["As", "4i", 0.1209, 0, 0.7543], ["As", "4i", 0.3641, 0, 0.633]], "relaxed_in": "r²SCAN+rVV10", "before_relaxation": {"source": "a calculated one from the Alexandria database", "space_group": "C2/m", "cell": {"a": 17.283, "b": 4.508, "c": 10.132, "beta": 123.53}, "sites": [["Ba", "4i", 0.2335, 0, 0.2718], ["Tl", "4i", 0.4026, 0, 0.0977], ["In", "4i", 0.0617, 0, 0.4208], ["As", "4i", 0.1282, 0, 0.7393], ["As", "4i", 0.3835, 0, 0.6622]]}}, "notes_on_the_results": {"notes": ["DFT reaches this structure both by itself and after a learned potential has taken the relaxation's first steps. No distortion of lower symmetry was looked for, except any that an order of spins or orbitals brings, so the crystal may be unstable against one.", "With a gap as narrow as this crystal's, r²SCAN+rVV10 can put the wrong valley lowest, as it does in Ge.", "The crystal's relaxation moved far from the starting structure.", "Through its 6 As, Ba shares edges with 6 Ba, 1 Tl and 3 In, and corners with 7 Tl and 6 In. Through its 3 As, Tl shares edges with 1 Ba and 2 In, and corners with 7 Ba, 2 Tl (Tl–As–Tl 97°) and 2 In. Through its 4 As, In shares edges with 3 Ba, 2 Tl and 1 In, and corners with 6 Ba, 2 Tl and 2 In (In–As–In 112°).", "No moments survive from a start with parallel spins.", "The band gap is indirect, from a point near k = (0, 0.16, 0.5) to the zone-boundary point k = (0.5, 0.5, −0.5). The least direct gap lies at a point near k = (0.17, 0, −0.54). Here k is in the reciprocal axes of the conventional cell.", "In r²SCAN+rVV10, a gap as narrow as this crystal's is often half the real one, or less."], "on_the_method": {"known_error": "On compounds with a large volume per atom in our tests, it missed measured formation enthalpies by 0.06 eV per atom and volumes by 1.7% on average. Its competing phases and elements may have used any of our builds. Put on one zero, their energies agreed within 0.13 meV per atom in nine of ten, but about one magnetic run in fifty ended in another state."}}, "run_times": {"relaxation_and_ground_state": ["The learned potential PET-MAD, first guess at the structure, which DFT may not use (10 atoms): 12 s on 4 vCPUs (Intel Xeon).", "r²SCAN+rVV10 single point, 3 runs (10 atoms): from 15 s (48 k-points) to 23 s (36 k-points, spin-polarised) on 4 vCPUs (Intel Xeon), summing to 60 s.", "r²SCAN+rVV10 single point (10 atoms, 135 k-points): 12 s on 16 vCPUs (Intel Xeon).", "r²SCAN+rVV10 relaxation, 2 runs (10 atoms): 14 s (36 k-points, 8 steps) and 23 s (60 k-points, 9 steps) on 16 vCPUs (Intel Xeon).", "r²SCAN+rVV10 single point with band energies, 3 runs (10 atoms, 96 k-points): from 5 s (bands at 80 k-points) to 15 s (bands at 71 k-points) on 16 vCPUs, summing to 32 s.", "r²SCAN+rVV10+SOC single point with band energies (10 atoms, 48 k-points, bands at 13 k-points): 7 s on 16 vCPUs (AMD EPYC).", "Together these used 28 vCPU-minutes."]}}